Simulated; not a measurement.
{"formula": "TlAlMo2O8", "space_group": "P-3m1", "property": "elastic stiffness", "method": {"name": "r²SCAN, from the stresses under strains of about 1% with the atoms relaxed, at 0 K", "program": "dft", "known_error": "In our tests of r²SCAN on semiconductors and insulators without moments, the bulk modulus was typically 6% from the measured one (167 crystals), and the shear modulus 4%, mostly too high (57)."}, "notes": ["The constants are the independent ones, in Voigt's notation, with x along a and y in the plane of a and b.", "The first three moduli are a polycrystal's, as Hill's means of Reuss's and Voigt's bounds, and they give the sound speeds and the Debye temperature. The hydrostatic bulk modulus is a single crystal's, in the limit of zero pressure. The minimum conductivity is Cahill's estimate of what vibrations alone would carry in the same solid fully disordered, at high temperature, and isn't the crystal's.", "An elastically stable crystal can still have unstable vibrations.", "The values leave out spin–orbit coupling.", "The remaining notes are on the crystal's structure and ground state.", "In a wide-gap oxide of Ti, V, Nb, Ta, Mo or W, the gap in r²SCAN is typically 0 to 15% below the measured edge of absorption, by our tests."], "caution": "Some of these results are doubtful; see the notes after them.", "structure": {"cell": {"a": 5.566, "c": 7.362}, "sites": [["Tl", "1a", 0, 0, 0], ["Al", "1b", 0, 0, 0.5], ["Mo", "2d", "1/3", "2/3", 0.2738], ["O", "2d", "1/3", "2/3", 0.0397], ["O", "6i", 0.1582, 0.8418, 0.3491]], "relaxed_in": "r²SCAN", "starting_structure": "a calculated one from the Materials Project"}, "values": {"bulk_modulus_GPa": 45.5, "shear_modulus_GPa": 28.3, "young_modulus_GPa": 70.2, "poisson_ratio": 0.24, "elastically_stable": true, "elastic_constants_GPa": {"C11": 135, "C12": 59.8, "C13": 19.6, "C33": 38.2, "C44": 22.4, "C14": 0.2}, "density_g_per_cm3": 4.63, "hydrostatic_bulk_modulus_GPa": 34.6, "bulk_modulus_bounds_GPa": [34.6, 56.3], "shear_modulus_bounds_GPa": [26.0, 30.5], "universal_anisotropy_index": 1.5, "bulk_over_shear_modulus": 1.61, "young_moduli_along_x_y_z_GPa": [106, 106, 34.3], "linear_compressibilities_along_x_y_z_per_TPa": [2.78, 2.78, 23.3], "longitudinal_sound_speed_km_per_s": 4.24, "transverse_sound_speed_km_per_s": 2.47, "mean_sound_speed_km_per_s": 2.74, "debye_temperature_K": 321, "minimum_lattice_thermal_conductivity_W_per_m_K": 0.79}, "ground_state": {"method": "r²SCAN", "program": "dft", "energy_above_hull_meV_per_atom": 0, "magnetic_order": "none"}, "notes_on_the_results": {"notes": ["The crystal is so anisotropic that its polycrystal's bulk modulus, and what follows from that, is only a rough guide."]}, "run_times": {"this_property": ["r²SCAN relaxation in a fixed cell for the elastic constants, 4 runs (12 atoms, 108 k-points): from 11 s to 13 s (both of those: 6 steps) on 16 vCPUs (AMD EPYC), summing to 47 s.", "r²SCAN relaxation in a fixed cell for the elastic constants (12 atoms, 108 k-points, 1 step): 11 s on 4 vCPUs (AMD EPYC).", "Together these used 13 vCPU-minutes."]}}